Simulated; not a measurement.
{"formula": "MgHfIr4Zn2", "space_group": "P4/mmm", "property": "plasma frequency and Fermi velocity", "method": {"name": "r²SCAN", "program": "The DFT code and BoltzTraP2 26.3.1", "known_error": "In our tests on 28 metals, its plasma frequencies missed the measured ones by 13% in the median and were mostly too high, most of all in the magnets Fe and FeSn, at 1.7 and 2.6 times the measured."}, "notes": ["BoltzTraP2 interpolated the bands from 168 irreducible k-points. The sums over the Fermi surface are at 300 K, without spin–orbit coupling. The plasma frequency is Drude's, unscreened. All electrons are taken to have one mean free path λ, which isn't calculated. Correlations that make electrons heavier are left out."], "structure": {"cell": {"a": 4.368, "c": 6.175}, "sites": [["Mg", "1a", 0, 0, 0], ["Hf", "1d", 0.5, 0.5, 0.5], ["Ir", "4i", 0, 0.5, 0.2429], ["Zn", "1b", 0, 0, 0.5], ["Zn", "1c", 0.5, 0.5, 0]], "relaxed_in": "r²SCAN", "starting_structure": "a calculated one from the Open Quantum Materials Database"}, "values": {"plasma_frequency_eV": 5.62, "rms_fermi_velocity_1e5_m_per_s": 7.51, "resistivity_times_mean_free_path_1e-16_ohm_m2": 12.1, "lowest_plasma_frequency_eV": 5.57, "highest_plasma_frequency_eV": 5.65, "resistivity_times_mean_free_path_along_best_axis_1e-16_ohm_m2": 11.9, "resistivity_times_mean_free_path_along_worst_axis_1e-16_ohm_m2": 12.4}, "ground_state": {"method": "r²SCAN", "program": "dft", "energy_above_hull_meV_per_atom": 54, "magnetic_order": "none"}, "notes_on_the_results": {"notes": ["The plasma frequency is 5.65 eV in the ab plane and 5.57 along c, with a root mean square of 5.62. On their own k-mesh, these sums have 0.32 states per eV and atom at the Fermi level.", "The resistivity times λ is 11.9 × 10⁻¹⁶ Ω m² in the ab plane and 12.4 along c, with a harmonic mean of 12.1."]}, "run_times": {"this_property": ["r²SCAN single point with band energies, 2 runs (8 atoms, 392 k-points): 7 s (bands at 75 k-points) and 10 s (bands at 168 k-points) on 4 vCPUs (AMD EPYC).", "r²SCAN single point with band energies (8 atoms, 392 k-points, bands at 320 k-points): 11 s on 16 vCPUs (AMD EPYC).", "BoltzTraP2, band interpolation and Boltzmann transport, 2 runs (8 atoms, 6 bands): 11 s (168 irreducible k-points) and 12 s (75 irreducible k-points) on 4 vCPUs (AMD EPYC).", "Together these used 5.6 vCPU-minutes."]}}